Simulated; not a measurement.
{"formula": "CsMn2SnBr8", "space_group": "P-3", "property": "band gap", "method": {"name": "HSE06, without phonons or spin–orbit coupling, but for the values that name the coupling", "program": "dft", "known_error": "We have no test on such magnets, and in our tests on 44 magnetic insulators of 3d metals HSE06 missed the measured gap by 0.7 eV on average."}, "notes": ["The least direct gap is taken within one spin.", "HSE06's band edges were sought on its k-mesh, at points where the ground state's bands lie at or near their edges, and where its own levels pointed to a narrower gap. So a place that symmetry doesn't fix is usually taken from those bands, and is only rough.", "HSE06 can hold up moments and open a false gap in a compound that is really a metal, as many with one d electron or a mixed valence are.", "That is with the moments along c, and is only an estimate, since a magnet's band edges may be other states in the two methods.", "Coordinates of k are in the reciprocal axes of the conventional cell.", "The remaining notes are on the crystal's structure and ground state.", "r²SCAN+U+rVV10 can choose the wrong magnetic order, or give one to a crystal that really has none."], "structure": {"cell": {"a": 6.807, "c": 9.727}, "sites": [["Cs", "1a", 0, 0, 0], ["Mn", "2d", "1/3", "2/3", 0.2522], ["Sn", "1b", 0, 0, 0.5], ["Br", "2d", "1/3", "2/3", 0.0024], ["Br", "6g", 0.025, 0.3407, 0.6696]], "relaxed_in": "r²SCAN+U+rVV10 (U = 1.7 eV on Mn)", "starting_structure": "a calculated one from the Alexandria database"}, "values": {"band_gap_eV": 0.62, "gap_type": "between opposite spins", "valence_top_at": "near k = (0.04, 0.21, 0.5)", "conduction_bottom_at": "Γ", "least_direct_gap_eV": 1.36, "least_direct_gap_at": "Γ", "band_gap_with_spin_orbit_eV": 0.61, "sizes_of_the_largest_moments_within_atomic_spheres_μB": {"Mn": 4.35, "Sn": 0.21}}, "ground_state": {"method": "r²SCAN+U+rVV10", "program": "dft", "energy_above_hull_meV_per_atom": 111, "band_gap_eV": 0.2, "band_gap_with_spin_orbit_eV": 0.2, "magnetic_order": "ferromagnetic"}, "notes_on_the_results": {"notes": ["The valence top is in the minority spin, and the conduction bottom in the other.", "The gap with spin–orbit coupling is HSE06's, less the 0.01 eV that the coupling takes from the gap in r²SCAN+U+rVV10 on this structure."]}, "run_times": {"this_property": ["HSE06 single point with band energies, 3 runs (12 atoms, 18 k-points, spin-polarised): from 26 s to 40 s (both of those: bands at 4 k-points) on 16 vCPUs, summing to 1.8 min.", "PBEsol+U single point, 2 runs (12 atoms, 9 k-points, spin-polarised): 12 to 13 s each on 4 vCPUs (Intel Xeon).", "PBEsol+U search for the lowest filling of the orbitals (12 atoms, 9 k-points, spin-polarised, light settings): 8 s on 4 vCPUs (Intel Xeon).", "Together these used 30 vCPU-minutes."]}}